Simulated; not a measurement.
{"formula": "SrMo6Se4S4", "space_group": "P1", "property": "surface energy and work function", "of": {"face": "(0 1 1)", "terminations": ["half a plane of Se, with S at 1.40 Å beneath it as cut", "S, with half a plane of Se at 1.13 Å and Mo at 1.37 Å beneath it as cut"]}, "method": {"name": "r²SCAN on a slab", "program": "dft", "known_error": "In our r²SCAN tests, work functions were 0.2 eV too low on average and up to 0.7 (37 faces of 16 crystals), and five elements' mean surface energies within 21% of measurement; compounds' are untested."}, "notes": ["The surface stress is rough: in our test on one face of a metal, it went from 0.8 to 1.9 N/m with the mesh and the thickness.", "The cut isn't flat, but goes round some atoms.", "The cut breaks 4.6 Mo–Se (2.71 to 2.76 Å), 3.0 Sr–S (3.17 to 3.23 Å), 3.0 Sr–Se (3.22 to 3.26 Å) and 1.5 Mo–S (2.69 Å) bonds per nm², for the two new faces together.", "The slab's two sides differ, so its energy and stress are their means, and any pair of numbers is in the order of the terminations.", "The slab is bare and stoichiometric. A learned potential (PET-OMat) chose its cut and starting positions, from which r²SCAN relaxed it, with its middle held. A reconstruction may have been missed, and no other thickness was tried."], "caution": "The crystal's structure or ground state is in some doubt; see the notes after the results.", "structure": {"cell": {"a": 6.798, "b": 6.747, "c": 6.751, "alpha": 91.43, "beta": 89.99, "gamma": 91.03}, "sites": [["Sr", "1a", 0, 0, 0], ["Mo", "1a", 0.2516, 0.4013, 0.4433], ["Mo", "1a", 0.4427, 0.546, 0.7541], ["Mo", "1a", 0.4653, 0.7489, 0.4205], ["Mo", "1a", 0.5783, 0.2229, 0.5799], ["Mo", "1a", 0.599, 0.4277, 0.2478], ["Mo", "1a", 0.7824, 0.5723, 0.5609], ["Se", "1a", 0.1436, 0.733, 0.6195], ["Se", "1a", 0.2715, 0.5961, 0.1217], ["Se", "1a", 0.3931, 0.1007, 0.252], ["Se", "1a", 0.7672, 0.3757, 0.8806], ["S", "1a", 0.2687, 0.2238, 0.7422], ["S", "1a", 0.639, 0.8632, 0.7285], ["S", "1a", 0.7754, 0.7454, 0.2582], ["S", "1a", 0.888, 0.2612, 0.3891]], "relaxed_in": "r²SCAN", "starting_structure": "a guess, made by putting other elements into another crystal's structure, and relaxing or resizing it with learned potentials", "slab": {"atoms": 45, "thickness_A": 14.1, "surface_cell": {"a": 6.8, "b": 9.66, "gamma": 90.7}}}, "values": {"mean_surface_energy_J_per_m2": 0.52, "work_function_eV": [5.12, 5.17], "mean_tensile_surface_stress_averaged_over_directions_N_per_m": 0.6, "outer_atoms_move_out_from_slab_middle_A": [{"Se": -0.03}, {"S": 0.04}]}, "ground_state": {"method": "r²SCAN", "program": "dft", "energy_above_hull_meV_per_atom": 0, "magnetic_order": "none"}, "notes_on_the_results": {"notes": ["The remaining notes are on the crystal's structure and ground state.", "The ground state's bands, in r²SCAN, touch or overlap only slightly, and that functional can close a real gap."]}, "run_times": {"this_property": ["The learned potential PET-OMat, first guess at the structure, which DFT may not use (15 atoms): 9 s on 4 vCPUs (AMD EPYC).", "The learned potential PET-OMat, screening and relaxations of candidate slabs, 3 runs (at most 112 atoms): from 67 s (1 face) to 4.8 min (14 faces) on 16 vCPUs (AMD EPYC), summing to 7.2 min.", "r²SCAN relaxation in a fixed cell, 5 runs (cell with vacuum): from 2.1 min (30 atoms, 36 k-points, 8 steps) to 4.9 min (60 atoms, 18 k-points, 9 steps) on 16 vCPUs (Intel Xeon), summing to 17 min.", "r²SCAN single point, 10 runs: from 45 s (15 atoms, 672 k-points) to 6.5 min (60 atoms, 40 k-points, cell with vacuum) on 16 vCPUs, summing to 23 min.", "Together these used 13 vCPU-hours.", "These runs were for 5 cuts of its faces together."]}}